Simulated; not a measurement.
{"material": "amorphous Si₇₁Sr₂₉ oxynitride with 59% N", "family": "silicate glasses and oxynitrides", "design": {"base": "Si", "second": "Sr", "second_percent": 29, "third": null, "third_percent": 0, "fourth": null, "fourth_percent": 0, "nitrogen": 59}, "nominal_atomic_percent": {"N": 33.57, "O": 23.33, "Si": 30.6, "Sr": 12.5}, "method": "One cell of this glass, which learned potentials quenched from the melt and DFT then relaxed. One cell's values scatter about the glass's. Springs kept the hot anions from pairing. So fast a quench leaves more disorder than a real glass has, and the composition may really crystallise or unmix. VASP then calculated the cells in r²SCAN+rVV10 at one k-point, without spin. A cell counts as relaxed if no force is over 0.15 eV/Å. A learned potential proposes how the ions follow a strain or a field, and directions in which it slides are pinned. That can leave one cell's modulus a fifth too high. The moduli are Voigt's averages, an upper bound. Neighbours are counted within 1.32 times the cation's usual distance to its three nearest anions, and their means are over the cations. The mean bond length averages each kind of bond's median. The formation energy is from the elements' crystals and molecules, whose runs had their own cutoff and k-meshes, with no correction. The electrons' responses are plain r²SCAN's. The spectrum is of independent electrons on a finer mesh, with the empty bands raised by HSE06's shift. Tauc's line is fitted where α is 30,000 to 200,000 per cm, and no gap is given where it ends well below the cells' lowest transitions. The index is at 633 nm, from ε∞ in a finite field, with that spectrum's dispersion.", "check_against_measurements": {"summary": "Against measurements on dense films and bulk glasses of oxides and oxynitrides, this method's mean error, and its root-mean-square error in a change, were: density 1% low and 5% (45 cases); Young's modulus 18% low and 21% (29 cases); index 1% high and 3% (34 cases); dielectric constant κ 3% low and 37% (76 cases); Tauc gap 13% low and 23% (31 cases, and 1 with no value). Over amorphous materials of all sorts, they were 1% high and 2% for 50 bond lengths, and 1% high and 13% for 53 coordination numbers. No formation energy or thermal conductivity was compared.", "properties": {"density": {"bar": "met", "least_change_taken_as_resolved": "12%"}, "Young's modulus": {"bar": "missed, with an error in a change of 21% (23% among films), against a bar of 11% and 64% for predicting no change", "least_change_taken_as_resolved": "26%"}, "refractive index": {"bar": "missed, with an error in a change of 4.1% among films, against a bar of 3.5% and 19% for predicting no change", "least_change_taken_as_resolved": "7%"}, "dielectric constant κ": {"bar": "missed, with an error in a change of 37% (45% among films), against a bar of 15% and 90% for predicting no change", "least_change_taken_as_resolved": "45%"}, "Tauc gap": {"bar": "missed, with an error in a change of 23%, against a bar of 9% and 39% for predicting no change", "least_change_taken_as_resolved": "26%"}, "mean bond length": {"bar": "missed, with an error in a change of 2.7% among films, against a bar of 2% and 22% for predicting no change", "least_change_taken_as_resolved": "4%"}, "mean coordination number": {"bar": "missed, with an error in a change of 13% (15% among films), against a bar of 10% and 69% for predicting no change", "least_change_taken_as_resolved": "17%"}}}, "atoms_in_the_cell": {"N": 34, "O": 24, "Si": 31, "Sr": 13}, "density_g_per_cm3": 3.48, "youngs_modulus_gpa": 116.103, "mean_coordination": 4.977, "mean_bond_length_angstrom": 2.139, "formation_energy_ev_per_atom": -1.982, "static_dielectric_constant": 10.202, "refractive_index": 1.86, "tauc_gap_ev": 4.595, "bulk_modulus_gpa": 83.793, "shear_modulus_gpa": 45.743, "electronic_dielectric_constant": 3.366, "hse06_gap_between_levels_at_gamma_ev": 3.736, "failures": [], "structure_from_the_learned_potential": {"cubic_cell_side_angstrom": 11.116, "positions_angstrom": {"N": [[0.553, 9.717, 6.516], [9.405, 9.162, 4.919], [5.623, 4.278, 4.809], [1.872, 6.379, 2.18], [1.626, 0.374, 8.558], [0.714, 8.788, 3.508], [4.707, 6.917, 5.838], [1.519, 4.539, 8.906], [10.499, 3.044, 9.618], [5.828, 2.848, 7.257], [1.673, 2.741, 0.202], [8.132, 4.328, 8.547], [7.868, 2.505, 5.942], [2.605, 0.981, 2.031], [8.64, 1.855, 3.287], [6.904, 6.213, 10.454], [5.291, 4.444, 9.293], [0.449, 7.816, 0.787], [10.233, 5.67, 2.322], [3.445, 2.476, 8.747], [8.418, 3.938, 0.25], [4.911, 10.341, 1.278], [2.777, 9.229, 1.782], [3.565, 4.628, 6.952], [3.012, 1.031, 6.251], [9.322, 8.341, 2.156], [7.478, 6.241, 1.806], [6.918, 6.47, 7.746], [6.997, 8.842, 0.376], [9.052, 6.475, 4.35], [3.085, 9.124, 7.559], [4.592, 0.045, 8.586], [4.812, 7.299, 1.12], [7.913, 1.894, 9.118]], "O": [[0.78, 5.357, 4.43], [5.491, 1.527, 4.774], [9.778, 3.914, 4.452], [3.112, 6.683, 8.942], [7.124, 8.0, 5.624], [2.024, 3.667, 2.725], [3.728, 10.732, 3.963], [1.308, 6.341, 7.031], [9.578, 7.712, 6.887], [3.337, 5.53, 4.266], [6.649, 9.426, 3.158], [9.94, 1.021, 0.833], [7.552, 0.167, 1.53], [5.734, 8.741, 7.741], [9.0, 10.201, 7.432], [5.105, 10.391, 6.0], [3.584, 8.842, 10.329], [9.383, 6.754, 10.991], [10.038, 10.756, 2.943], [9.763, 9.421, 10.548], [10.501, 1.676, 5.493], [4.274, 3.129, 1.283], [0.457, 5.058, 0.09], [1.23, 8.799, 9.103]], "Si": [[9.015, 0.671, 2.116], [10.198, 9.192, 3.385], [4.128, 8.813, 0.756], [1.493, 8.176, 2.15], [4.488, 3.587, 8.078], [2.797, 8.267, 9.037], [8.806, 3.268, 9.796], [9.923, 8.263, 0.489], [5.998, 7.382, 6.782], [3.244, 0.972, 8.074], [3.553, 10.757, 2.317], [2.065, 5.162, 3.376], [6.143, 2.884, 5.6], [7.507, 2.842, 7.729], [8.708, 7.68, 5.477], [2.736, 2.595, 1.509], [10.32, 5.337, 4.028], [8.889, 6.772, 2.623], [1.525, 9.965, 7.854], [0.42, 6.159, 1.241], [4.252, 0.501, 5.283], [8.162, 5.579, 0.293], [2.388, 5.533, 7.904], [6.601, 9.929, 1.619], [10.061, 9.388, 6.543], [4.63, 9.916, 7.53], [9.218, 2.392, 4.815], [6.681, 5.345, 8.934], [6.417, 7.295, 0.585], [0.863, 3.692, 10.185], [4.412, 5.257, 5.556]], "Sr": [[10.494, 3.171, 1.588], [9.821, 0.44, 9.339], [5.66, 7.282, 3.582], [1.33, 0.114, 0.018], [6.488, 3.382, 2.464], [5.469, 1.615, 10.211], [7.76, 8.6, 9.116], [3.683, 5.204, 10.971], [1.115, 2.668, 7.158], [10.426, 5.922, 8.506], [7.393, 10.773, 5.095], [2.181, 7.844, 5.482], [1.092, 0.272, 4.47]]}}, "structure_relaxed_by_dft": {"cubic_cell_side_angstrom": 11.105, "positions_angstrom": {"N": [[0.546, 9.679, 6.518], [9.394, 9.088, 4.927], [5.621, 4.263, 4.789], [1.876, 6.394, 2.177], [1.628, 0.346, 8.565], [0.696, 8.839, 3.483], [4.674, 6.912, 5.809], [1.539, 4.52, 8.892], [10.5, 3.036, 9.64], [5.84, 2.849, 7.251], [1.677, 2.743, 0.209], [8.139, 4.334, 8.548], [7.878, 2.512, 5.934], [2.568, 0.988, 2.065], [8.639, 1.933, 3.255], [6.907, 6.244, 10.406], [5.299, 4.419, 9.305], [0.441, 7.825, 0.781], [10.229, 5.667, 2.321], [3.445, 2.463, 8.744], [8.41, 3.945, 0.246], [4.898, 10.359, 1.257], [2.781, 9.23, 1.785], [3.58, 4.602, 6.941], [3.025, 0.998, 6.256], [9.301, 8.323, 2.15], [7.45, 6.243, 1.785], [6.888, 6.398, 7.668], [6.989, 8.858, 0.374], [9.013, 6.442, 4.347], [3.082, 9.098, 7.552], [4.597, 0.028, 8.584], [4.802, 7.302, 1.103], [7.925, 1.89, 9.1]], "O": [[0.786, 5.425, 4.433], [5.508, 1.509, 4.775], [9.85, 3.911, 4.514], [3.138, 6.649, 8.933], [7.087, 8.009, 5.616], [1.968, 3.676, 2.729], [3.75, 10.717, 3.956], [1.33, 6.339, 7.028], [9.538, 7.674, 6.92], [3.339, 5.504, 4.252], [6.664, 9.492, 3.145], [9.967, 0.999, 0.858], [7.523, 0.241, 1.49], [5.715, 8.691, 7.763], [8.968, 10.174, 7.403], [5.126, 10.358, 6.006], [3.557, 8.833, 10.313], [9.379, 6.749, 10.975], [9.922, 10.757, 3.009], [9.75, 9.414, 10.513], [10.484, 1.633, 5.478], [4.254, 3.136, 1.32], [0.476, 5.07, 0.078], [1.212, 8.719, 9.074]], "Si": [[8.989, 0.702, 2.121], [10.154, 9.182, 3.385], [4.122, 8.82, 0.743], [1.48, 8.194, 2.142], [4.496, 3.57, 8.081], [2.797, 8.23, 9.019], [8.805, 3.27, 9.788], [9.903, 8.265, 0.488], [5.965, 7.362, 6.762], [3.243, 0.956, 8.08], [3.543, 10.758, 2.312], [2.053, 5.179, 3.37], [6.15, 2.879, 5.593], [7.518, 2.849, 7.718], [8.665, 7.63, 5.496], [2.712, 2.597, 1.534], [10.314, 5.342, 4.027], [8.863, 6.756, 2.615], [1.515, 9.922, 7.861], [0.425, 6.17, 1.233], [4.274, 0.483, 5.284], [8.142, 5.587, 0.276], [2.409, 5.507, 7.885], [6.593, 9.97, 1.596], [10.044, 9.34, 6.535], [4.632, 9.883, 7.534], [9.219, 2.402, 4.807], [6.676, 5.33, 8.91], [6.405, 7.307, 0.567], [0.879, 3.691, 10.175], [4.418, 5.239, 5.538]], "Sr": [[10.488, 3.18, 1.567], [9.828, 0.432, 9.27], [5.626, 7.363, 3.567], [1.267, 0.133, 0.057], [6.471, 3.407, 2.434], [5.497, 1.597, 10.198], [7.774, 8.548, 9.095], [3.677, 5.18, 10.972], [1.124, 2.662, 7.148], [10.486, 5.963, 8.567], [7.427, 10.757, 5.134], [2.166, 7.827, 5.453], [1.109, 0.251, 4.491]]}}, "run_times": ["melt and quench on the learned potential PET-MAD-S 1.6 (with VASP's single points, to correct its pressure), 6 runs (100 to 102 atoms): 6,196 to 7,216 s each on 4 vCPUs (AMD EPYC).", "r²SCAN+rVV10 relaxation in VASP, 6 runs (100 to 102 atoms): 306 to 831 s each on 16 vCPUs (AMD EPYC, Intel Xeon).", "r²SCAN response to a field in VASP, 4 runs (100 to 102 atoms): 547 to 1,784 s each on 16 vCPUs (AMD EPYC, Intel Xeon).", "r²SCAN+rVV10 force constants in VASP, 4 runs (100 to 102 atoms): 424 to 631 s each on 16 vCPUs (AMD EPYC, Intel Xeon).", "r²SCAN+rVV10 elastic constants in VASP, 6 runs (100 to 102 atoms): 463 to 987 s each on 16 vCPUs (AMD EPYC).", "HSE06 levels in VASP, 4 runs (100 to 102 atoms): 143 to 281 s each on 16 vCPUs (AMD EPYC, Intel Xeon).", "r²SCAN optical spectrum in VASP, 4 runs (100 to 102 atoms): 493 to 1,038 s each on 16 vCPUs (AMD EPYC)."]}